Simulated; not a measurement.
{"material": "amorphous SiO₂/largely crystalline HfO₂ with an oxide layer of Be, at 3.6×10¹⁴ cations/cm²", "family": "thinner and thicker dipole layers between amorphous silica and largely crystalline hafnia", "design": {"dopant": "Be", "codopant": null, "share": 50, "cations": 4}, "added_cations_1e14_per_cm2": {"Be": 3.63}, "method": "Learned potentials made this structure. NEP89 quenched the two films, and PET-MAD relaxed them, and then, with every mass set to 25 u, melted the middle of the stack at 5000 K, held it at 3200 K for 4.5 ps, cooled it to 1400 K in 9 ps and then to 100 K, and relaxed it. r²SCAN at 500 eV (PAW, Γ point, dipole correction) then relaxed it for up to 12 steps, towards 0.12 eV/Å. Atoms tagged 0 stayed where the potentials put them, and those tagged 2 moved as one body. The undoped stacks' and crystalline oxides' values were calculated beforehand in the DFT code, with the same PAW files. A threshold shift is the vacuum step of a blank, which is the same stack with a layer of HfO₂, less this stack's. The blank's layer has as many cations as this one. What HSE06 adds to the blank is taken from a blank with eight. No cell was tested for whether bonds still join the silica to the hafnia.", "check_against_measurements": "At this dose the method failed its check. With La, Al and Y, mean shifts from the blank were 0.165 V off, where predicting no shift gives 0.166, though the three came out in the measured order. From the stack with no layer, which wasn't the check's zero, they were 0.05 V off. The measured values were interpolated or scaled from other doses, and the other elements and quantities are unchecked at this one. No measured shift was compared for Be.", "limits": "There is no silicon channel, gate metal or fixed charge, and the layer was put at the interface by hand. The potentials have no explicit long-range electrostatics. PET-MAD's energies favour large dipoles more than r²SCAN's do, so it probably exaggerates differences between layers. The slab's free faces can set its gap. The melt's height is fixed by an assumed volume for each oxide, which the added thickness mostly repeats.", "note": "This is one small glass. Its step scatters from glass to glass by 0.6 to 1.2 V, depending on the layer, so only the mean of many is a prediction. A state's shares are as the DFT code divides it among the atoms, and another division would give other shares.", "zero_of_the_shifts": "The blank only adds HfO₂ to HfO₂, which should shift nothing, yet its vacuum step lies 0.21 ± 0.05 V from that of the stack with no layer, for an unknown cause. So the zero of these shifts is unsure by about that much, and those from the blank were mostly more negative than the measured ones.", "threshold_shift_of_all_cells_V": {"mean": 0.007, "standard_error": 0.064, "cells": 128, "mean_from_the_stack_with_no_layer": 0.22}, "r2SCAN": {"vacuum_step_hafnia_less_silica_eV": -2.074, "slab_gap_eV": 3.704, "highest_filled_state_shares": {"O": 0.94, "Si": 0.0, "Hf": 0.06, "Be": 0.0}, "lowest_empty_state_shares": {"O": 0.4, "Si": 0.0, "Hf": 0.59, "Be": 0.0}, "threshold_shift_V": -0.401, "largest_force_left_eV_per_angstrom": 0.102, "dopants": {"Be": {"effective_coordination_number": 3.35, "oxygen_bond_angstrom": 1.593, "share_of_its_oxygens_on_Si": 0.17, "share_of_its_oxygens_on_Hf": 1.0}}, "Si_O_Si_bridges": 41, "oxygens_on_one_Si": 14, "O_O_bonds": 0}, "structure_from_the_learned_potentials": {"cell_angstrom": [10.5, 10.5, 27.0], "elements": "O O O O O O Si Si Si O O O Si O Si Si Si Si O O O O O Si O O O Si O O Si O O O Si O O O Si O O Si O O O O O Si Si O Si O O O O O Si O O Si O Si O Si Si Si O O Si O O O O Hf Hf O Hf Hf O O Hf O O O Hf O O O O O O O Hf O Hf O O O O O Hf Hf O O O Hf Hf Hf O Hf O Hf O O O Hf O Hf O O O O O Hf O O O O O Hf O O Hf O Hf O O O Hf O O Hf Hf O O Be O Be O Be Be O", "tags": "11001100000011010001100001110101101101101100000100001011100001010101011112222112122221212122212121222122211211112112121221211112221211111111221211111111", "positions_angstrom": [[8.432, 4.328, 11.945], [6.649, 6.382, 14.495], [2.245, 6.961, 5.92], [9.739, 0.756, 5.134], [0.671, 1.194, 10.987], [6.156, 9.775, 10.502], [4.377, 3.445, 6.702], [8.325, 4.834, 6.482], [2.793, 5.748, 6.849], [3.972, 4.904, 6.07], [1.731, 2.239, 8.772], [9.006, 8.667, 5.462], [4.598, 9.337, 10.98], [1.361, 9.453, 12.262], [6.05, 4.673, 8.71], [8.168, 10.068, 13.12], [5.438, 9.182, 6.538], [8.047, 7.608, 6.259], [8.058, 1.578, 6.905], [1.818, 3.463, 11.168], [4.039, 7.95, 10.366], [2.16, 9.079, 7.671], [0.265, 2.458, 6.71], [9.608, 6.411, 8.493], [4.755, 3.789, 8.262], [7.249, 4.037, 9.669], [8.227, 8.031, 15.858], [0.275, 10.164, 11.254], [3.973, 8.956, 5.863], [5.953, 4.054, 13.92], [6.451, 1.424, 6.782], [7.838, 8.477, 13.279], [3.224, 5.54, 10.671], [10.213, 9.863, 7.341], [8.717, 4.343, 10.361], [9.928, 3.289, 9.957], [1.187, 9.284, 5.263], [5.525, 5.997, 9.446], [2.433, 4.782, 11.855], [9.506, 5.06, 7.595], [9.281, 5.858, 9.976], [7.908, 7.365, 14.418], [5.422, 9.258, 8.181], [1.712, 4.614, 7.32], [3.032, 2.526, 6.588], [6.487, 8.022, 6.132], [5.645, 2.652, 6.07], [3.997, 6.52, 9.653], [9.346, 2.083, 6.044], [3.34, 6.514, 8.161], [2.411, 8.58, 6.135], [6.914, 4.845, 7.329], [8.922, 0.067, 14.518], [8.411, 7.38, 7.868], [0.414, 9.402, 9.825], [9.267, 10.158, 11.903], [0.895, 2.568, 10.188], [0.404, 7.352, 8.264], [8.251, 6.157, 5.545], [1.647, 2.975, 7.343], [6.047, 0.08, 5.979], [1.874, 9.226, 13.8], [5.942, 1.275, 8.315], [4.412, 3.522, 13.979], [10.173, 9.781, 5.72], [5.446, 0.009, 9.195], [8.738, 3.546, 5.56], [4.004, 0.077, 10.006], [0.667, 8.96, 8.285], [3.414, 4.484, 13.134], [2.762, 10.346, 14.448], [1.232, 5.682, 12.464], [0.07, 7.849, 17.173], [2.105, 4.459, 20.334], [9.102, 4.453, 20.34], [0.353, 0.318, 20.042], [0.358, 7.043, 21.435], [7.992, 7.489, 17.886], [5.048, 4.777, 18.018], [7.356, 5.568, 20.055], [9.863, 9.461, 16.155], [7.356, 0.319, 20.049], [5.607, 5.899, 21.866], [0.337, 3.04, 19.851], [3.854, 1.79, 21.435], [0.409, 8.702, 14.492], [2.103, 0.65, 21.852], [2.585, 1.528, 17.577], [5.602, 3.087, 21.82], [2.571, 7.721, 14.145], [2.113, 8.343, 21.798], [3.872, 8.292, 19.847], [0.349, 1.791, 21.434], [9.129, 6.288, 14.039], [3.863, 7.045, 21.434], [8.963, 2.948, 14.485], [9.108, 8.34, 21.812], [3.969, 6.201, 15.996], [2.109, 5.903, 21.858], [2.096, 3.09, 21.801], [5.608, 9.705, 20.33], [0.514, 5.526, 17.511], [9.104, 0.645, 21.86], [3.857, 0.319, 20.04], [5.613, 8.341, 21.81], [7.241, 0.92, 17.935], [4.82, 0.284, 13.885], [5.608, 4.454, 20.343], [4.392, 9.35, 12.544], [3.834, 3.08, 17.651], [2.011, 4.156, 18.199], [0.715, 6.602, 14.09], [5.599, 0.644, 21.858], [5.362, 1.832, 17.915], [4.286, 3.6, 15.653], [7.352, 1.791, 21.442], [5.067, 0.203, 15.804], [9.104, 9.704, 20.333], [0.227, 0.61, 16.538], [9.111, 5.897, 21.864], [3.862, 3.04, 19.854], [7.899, 1.785, 16.294], [3.86, 5.567, 20.05], [3.936, 10.381, 17.406], [9.065, 1.487, 18.602], [5.709, 9.813, 18.292], [4.257, 2.064, 13.387], [9.095, 3.088, 21.818], [7.35, 3.038, 19.857], [2.106, 9.709, 20.327], [9.118, 5.889, 18.219], [0.354, 5.566, 20.049], [4.034, 6.869, 17.942], [0.998, 5.538, 15.618], [0.351, 1.993, 17.92], [8.554, 9.535, 17.924], [6.792, 0.396, 13.19], [6.193, 6.875, 17.392], [7.928, 4.474, 13.822], [10.071, 3.585, 17.032], [0.352, 8.29, 19.849], [7.36, 7.045, 21.442], [5.809, 5.198, 16.051], [7.362, 8.289, 19.852], [3.77, 8.458, 16.668], [8.549, 1.522, 14.935], [2.1, 9.5, 18.309], [3.472, 7.548, 15.434], [2.054, 6.774, 18.237], [1.206, 8.182, 18.242], [8.689, 3.294, 16.193], [7.652, 4.475, 16.044]]}, "structure_after_r2SCAN": {"cell_angstrom": [10.5, 10.5, 27.0], "elements": "O O O O O O Si Si Si O O O Si O Si Si Si Si O O O O O Si O O O Si O O Si O O O Si O O O Si O O Si O O O O O Si Si O Si O O O O O Si O O Si O Si O Si Si Si O O Si O O O O Hf Hf O Hf Hf O O Hf O O O Hf O O O O O O O Hf O Hf O O O O O Hf Hf O O O Hf Hf Hf O Hf O Hf O O O Hf O Hf O O O O O Hf O O O O O Hf O O Hf O Hf O O O Hf O O Hf Hf O O Be O Be O Be Be O", "tags": "11001100000011010001100001110101101101101100000100001011100001010101011112222112122221212122212121222122211211112112121221211112221211111111221211111111", "positions_angstrom": [[8.453, 4.32, 11.887], [6.689, 6.496, 14.384], [2.245, 6.961, 5.92], [9.739, 0.756, 5.134], [0.696, 1.236, 10.981], [6.186, 9.768, 10.481], [4.377, 3.445, 6.702], [8.325, 4.834, 6.482], [2.793, 5.748, 6.849], [3.972, 4.904, 6.07], [1.731, 2.239, 8.772], [9.006, 8.667, 5.462], [4.635, 9.331, 10.966], [1.409, 9.5, 12.182], [6.05, 4.673, 8.71], [8.169, 10.18, 13.017], [5.438, 9.182, 6.538], [8.047, 7.608, 6.259], [8.058, 1.578, 6.905], [1.778, 3.519, 11.15], [4.061, 7.951, 10.363], [2.16, 9.079, 7.671], [0.265, 2.458, 6.71], [9.608, 6.411, 8.493], [4.755, 3.789, 8.262], [7.245, 4.018, 9.651], [8.303, 8.129, 15.722], [0.299, 10.209, 11.208], [3.973, 8.956, 5.863], [5.98, 4.194, 13.833], [6.451, 1.424, 6.782], [7.806, 8.598, 13.174], [3.267, 5.523, 10.612], [10.213, 9.863, 7.341], [8.72, 4.333, 10.306], [9.923, 3.284, 9.895], [1.187, 9.284, 5.263], [5.557, 6.017, 9.425], [2.431, 4.837, 11.793], [9.506, 5.06, 7.595], [9.277, 5.86, 9.971], [7.944, 7.475, 14.289], [5.422, 9.258, 8.181], [1.712, 4.614, 7.32], [3.032, 2.526, 6.588], [6.487, 8.022, 6.132], [5.645, 2.652, 6.07], [4.03, 6.534, 9.628], [9.346, 2.083, 6.044], [3.34, 6.514, 8.161], [2.411, 8.58, 6.135], [6.914, 4.845, 7.329], [8.928, 0.176, 14.411], [8.411, 7.38, 7.868], [0.409, 9.421, 9.805], [9.289, 10.216, 11.83], [0.894, 2.597, 10.166], [0.404, 7.352, 8.264], [8.251, 6.157, 5.545], [1.647, 2.975, 7.343], [6.047, 0.08, 5.979], [1.927, 9.333, 13.72], [5.942, 1.275, 8.315], [4.449, 3.623, 13.871], [10.173, 9.781, 5.72], [5.457, 0.009, 9.19], [8.738, 3.546, 5.56], [4.026, 0.075, 10.015], [0.667, 8.96, 8.285], [3.399, 4.565, 13.083], [2.791, 10.484, 14.352], [1.256, 5.802, 12.346], [0.14, 7.977, 17.038], [2.19, 4.586, 20.181], [9.187, 4.58, 20.187], [0.438, 0.444, 19.889], [0.444, 7.169, 21.282], [8.044, 7.621, 17.739], [5.119, 4.886, 17.886], [7.441, 5.695, 19.902], [9.914, 9.599, 16.032], [7.441, 0.446, 19.896], [5.693, 6.026, 21.713], [0.423, 3.166, 19.698], [3.94, 1.916, 21.282], [0.455, 8.83, 14.395], [2.188, 0.776, 21.699], [2.646, 1.645, 17.447], [5.687, 3.214, 21.666], [2.611, 7.833, 14.068], [2.198, 8.469, 21.645], [3.957, 8.418, 19.694], [0.435, 1.918, 21.281], [9.163, 6.416, 13.878], [3.948, 7.171, 21.282], [9.043, 3.077, 14.384], [9.194, 8.466, 21.659], [4.038, 6.305, 15.868], [2.194, 6.029, 21.705], [2.182, 3.216, 21.648], [5.694, 9.831, 20.178], [0.579, 5.671, 17.369], [9.19, 0.771, 21.707], [3.943, 0.446, 19.887], [5.698, 8.468, 21.657], [7.313, 1.057, 17.804], [4.853, 0.392, 13.763], [5.693, 4.58, 20.19], [4.443, 9.36, 12.535], [3.893, 3.192, 17.514], [2.095, 4.293, 18.055], [0.747, 6.734, 13.953], [5.685, 0.771, 21.705], [5.431, 1.961, 17.788], [4.313, 3.686, 15.533], [7.438, 1.917, 21.289], [5.134, 0.345, 15.669], [9.189, 9.83, 20.18], [0.273, 0.761, 16.366], [9.196, 6.024, 21.711], [3.948, 3.167, 19.701], [7.98, 1.924, 16.181], [3.945, 5.693, 19.897], [4.009, 10.497, 17.264], [9.158, 1.607, 18.482], [5.794, 9.941, 18.144], [4.339, 2.178, 13.239], [9.181, 3.214, 21.665], [7.436, 3.164, 19.704], [2.192, 9.835, 20.174], [9.188, 6.033, 18.088], [0.44, 5.692, 19.896], [4.112, 6.973, 17.811], [1.036, 5.671, 15.47], [0.428, 2.117, 17.772], [8.615, 9.674, 17.77], [6.808, 0.531, 13.052], [6.259, 6.987, 17.272], [7.976, 4.587, 13.732], [10.139, 3.723, 16.915], [0.438, 8.417, 19.696], [7.446, 7.171, 21.288], [5.864, 5.296, 15.918], [7.447, 8.415, 19.699], [3.865, 8.574, 16.533], [8.642, 1.651, 14.832], [2.17, 9.619, 18.156], [3.546, 7.653, 15.319], [2.128, 6.906, 18.098], [1.285, 8.303, 18.089], [8.772, 3.433, 16.069], [7.718, 4.6, 15.94]]}, "run_times": ["melt and quench of 2 cells with the learned potential PET-MAD, 64 runs (152 atoms): 2,042 to 4,110 s each on 4 vCPUs (AMD EPYC, Intel Xeon).", "r²SCAN relaxation, 128 runs (152 atoms): 95 to 919 s each on 16 vCPUs (AMD EPYC, Intel Xeon).", "HSE06 single point, 4 runs (152 atoms): 384 to 696 s each on 16 vCPUs (AMD EPYC, Intel Xeon)."]}